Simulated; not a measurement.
{"formula": "CrGeTe3", "space_group": "Cmc2_1", "property": "band gap", "method": {"name": "HSE06, without phonons or spin–orbit coupling", "program": "dft", "known_error": "In our tests HSE06 left no gap in two magnets that are measured to have one of about 1 eV or more."}, "notes": ["The calculation keeps the crystal's symmetry, so it could miss a gap that needs orbitals or charges to order, or atoms to pair.", "The remaining notes are on the crystal's structure and ground state.", "r²SCAN+rVV10 can give a metal moments that are too large, or that the real one lacks, and can choose the wrong order."], "caution": "The crystal's structure or ground state is in some doubt; see the notes after the results.", "values": {"band_gap_eV": 0.0}, "measured": ["Measured on Cr2Ge2Te6 (R-3): band gap 0.6 eV (indirect, approximate).", "Measured on Cr2Ge2Te6 (phase not stated): band gap 0.86 eV (77 K, at surface of bulk sample, scanning tunnelling spectroscopy)."], "structure": {"cell": {"a": 3.994, "b": 19.957, "c": 6.869}, "sites": [["Cr", "4a", 0, 0.1699, 0], ["Ge", "4a", 0, 0.356, 0.0285], ["Te", "4a", 0, 0.0761, 0.7054], ["Te", "4a", 0, 0.2553, 0.3259], ["Te", "4a", 0, 0.4049, 0.6573]], "relaxed_in": "r²SCAN+rVV10", "starting_structure": "a calculated one from the Alexandria database"}, "ground_state": {"method": "r²SCAN+rVV10", "program": "dft", "energy_above_hull_meV_per_atom": 92, "band_gap_eV": 0.0, "band_gap_with_spin_orbit_eV": 0.0, "magnetic_order": "antiferromagnetic"}, "notes_on_the_results": {"notes": ["The remaining notes are on the crystal's structure and ground state.", "The crystal lies 92 meV per atom above another structure of this formula, a measured one (COD 1543733) in space group R-3."]}, "run_times": {"this_property": ["HSE06 single point with band energies (10 atoms, 80 k-points, bands at 8 k-points, spin-polarised): 2.6 min on 16 vCPUs (Intel Xeon).", "HSE06 single point with band energies (10 atoms, 80 k-points, bands at 8 k-points, spin-polarised): 78 s on 32 vCPUs (AMD EPYC).", "PBEsol+U single point, 6 runs (10 atoms, 15 k-points, spin-polarised): 5 to 27 s each on 4 vCPUs, summing to 1.7 min.", "PBEsol+U search for the lowest filling of the orbitals (10 atoms, 15 k-points, spin-polarised, light settings): 18 s on 4 vCPUs (Intel Xeon).", "Together these used 92 vCPU-minutes."]}}